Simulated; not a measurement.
{"formula": "ThI2Cl2", "space_group": "C2/m", "property": "refractive index and optical absorption", "method": {"name": "r²SCAN+rVV10 by independent particles, moved to HSE06's gap, without excitons, local fields, phonons or spin–orbit coupling", "program": "dft", "known_error": "In our tests on 54 crystals with direct gaps over 1.2 eV, it missed the refractive index measured below the gap by 3% on average, while Abbe numbers were about a quarter too high, and absorption near the edge was often only half the measured."}, "notes": ["Local fields would lower the index and the absorption most for light polarised perpendicular to its layers. In our tests on four layered semiconductors, that index less the one within the layers was 0.2 to 0.6 too high, so a large birefringence may be half the real one, and a small one many times too small or of the wrong sign. If p, d or f levels of I form a band edge, spin–orbit coupling mixes them, which can brighten a weak or forbidden transition, though not one that parity forbids, and can shrink the spread between polarisations.", "The onsets share the error of HSE06's gap. In our tests on 150 semiconductors to which it gave 1 to 4 eV, HSE06 missed the measured gap by 0.3 eV on average, and was up to about 1 eV too narrow in ionic ones.", "Coordinates of k are in the reciprocal axes of the conventional cell.", "The remaining notes are on the crystal's structure and ground state.", "The gap of a halide in r²SCAN+rVV10 is typically 25 to 35% too narrow, by our tests.", "With spin–orbit coupling a gap in r²SCAN+rVV10 is usually too narrow, so it needn't be nearer the real one than the gap without."], "caution": "Some of these results are doubtful; see the notes after them.", "structure": {"cell": {"a": 11.375, "b": 8.561, "c": 7.774, "beta": 92.63}, "sites": [["Th", "4i", 0.2036, 0, 0.4343], ["I", "4i", 0.0536, 0, 0.7625], ["I", "4i", 0.3381, 0, 0.1186], ["Cl", "8j", 0.1395, 0.3114, 0.3752]], "relaxed_in": "r²SCAN+rVV10", "starting_structure": "a calculated one, made by putting other elements into a structure from the Materials Project or the Crystallography Open Database and relaxing it with the learned potential PET-OMat"}, "values": {"refractive_index_at_long_wavelengths": 2.01, "electronic_permittivity": 4.04, "refractive_index_at_589_nm": 2.09, "refractive_index_at_589_nm_by_polarisation": {"along b": 1.97, "at 40° from a": 2.04, "at 38° from c": 2.23}, "birefringence_at_long_wavelengths": 0.214, "birefringence_at_589_nm": 0.263, "abbe_number": 18, "onset_of_direct_absorption_at_1_per_μm_eV": 3.86, "onset_above_band_gap_eV": 0.16, "onset_of_direct_absorption_at_10_per_μm_eV": 4.14, "direct_absorption_at_589_nm_per_μm": 0, "efficiency_of_an_ideal_solar_cell_0.5_μm_thick_by_direct_absorption_percent": 0.2}, "ground_state": {"method": "r²SCAN+rVV10", "program": "dft", "energy_above_hull_meV_per_atom": 29, "magnetic_order": "none"}, "notes_on_the_results": {"notes": ["Every transition is moved up by 0.69 eV, which makes the least direct gap 3.74 eV, as in HSE06. The band gap in HSE06 is 3.70 eV, and without phonons nothing is absorbed between the two.", "The transition across r²SCAN+rVV10's least direct gap, at the zone-boundary point k = (1, 0, 0), is forbidden or nearly so: its Kane energy 2|p|²/m is under 0.01 eV. The first transition at that point whose mean Kane energy is 1 eV or more lies 1.07 eV higher.", "Some polarisation reaches 1 per μm at 3.84 eV, and at 3.95 eV all of them do, a spread of 0.11 eV. The first polarisation lies nearly perpendicular to the bc plane and the last along b, 90° apart.", "Up to 11 eV, the mean ε₂, smoothed by 0.1 eV, has peaks of 5.3 at 5.0 eV, 5.6 at 7.5 eV and 5.0 at 8.6 eV.", "Spin–orbit coupling, which is left out, narrows the least direct gap by 0.24 eV, and may move the onsets by as much."]}, "run_times": {"this_property": ["HSE06 single point with band energies (10 atoms, 30 k-points, bands at 5 k-points): 21 s on 16 vCPUs (AMD EPYC).", "r²SCAN+rVV10 single point with independent-particle optics (10 atoms, 48 k-points, 148 bands, k·p interpolation between the k-points): 1.8 min on 4 vCPUs (Intel Xeon).", "r²SCAN+rVV10 single point with independent-particle optics (10 atoms, 48 k-points, 1 k-point for the optics, 50 empty bands): 44 s on 4 vCPUs (Intel Xeon).", "Together these used 16 vCPU-minutes."]}}